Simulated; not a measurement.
{"material": "amorphous Ge₃₀As₇S₃₅Te₂₈", "nominal_atomic_percent": {"As": 7.0, "Ge": 30.0, "S": 35.0, "Te": 28.0}, "how_its_cells_were_made": "A learned potential (a NEP) cooled 6 melts of about 100 atoms (starting temperature 1200 K) at 0.7 K/ps, under 0.3 GPa, and another, PET-MAD, annealed them. VASP, in r²SCAN+rVV10 without spin, then relaxed each glass's atoms and volume at 0 K. The melts were cooled under a load, which was chosen to bring six trial glasses near their measured densities. So fast a quench leaves more disorder than a real glass has, and the composition may really crystallise or unmix.", "cell": "Number 4 of 6. One cell's values scatter about the glass's.", "atoms_in_the_cell": {"As": 8, "Ge": 30, "S": 35, "Te": 28}, "structure": {"method": "A learned potential's quench, last relaxed in r²SCAN+rVV10 by our DFT code.", "cubic_cell_side_angstrom": 14.496, "positions_angstrom": {"As": [[11.89, 6.17, 2.4], [13.54, 13.39, 6.68], [11.63, 5.43, 7.78], [5.4, 0.12, 13.92], [3.74, 2.13, 4.05], [2.12, 2.08, 10.95], [14.03, 4.31, 3.74], [13.13, 2.01, 4.36]], "Ge": [[1.82, 6.62, 14.35], [10.64, 0.25, 9.93], [5.67, 9.91, 1.01], [0.33, 11.21, 7.34], [2.92, 10.61, 3.55], [5.78, 3.53, 4.22], [6.76, 9.3, 12.75], [2.13, 0.61, 12.94], [2.68, 6.92, 8.5], [3.27, 1.35, 6.42], [10.74, 3.97, 9.61], [8.71, 1.11, 13.2], [9.75, 2.63, 4.04], [6.55, 0.99, 1.4], [9.83, 10.17, 10.28], [11.31, 6.93, 9.73], [9.86, 8.53, 2.97], [7.78, 4.72, 7.33], [0.26, 0.09, 14.47], [4.22, 9.48, 6.86], [3.92, 12.96, 8.29], [13.14, 12.56, 11.54], [4.19, 7.07, 11.72], [12.05, 2.27, 0.36], [5.73, 6.04, 6.77], [8.15, 11.04, 3.47], [0.5, 3.46, 1.65], [2.24, 13.3, 10.06], [9.42, 12.36, 7.81], [1.4, 5.26, 11.17]], "S": [[8.04, 8.94, 4.23], [4.45, 10.95, 5.21], [6.05, 8.21, 7.22], [0.73, 1.23, 1.88], [13.4, 4.02, 0.17], [2.34, 8.26, 6.74], [5.48, 5.74, 4.56], [3.68, 7.71, 13.76], [11.47, 2.66, 5.69], [11.8, 1.47, 2.48], [0.81, 5.81, 9.05], [5.09, 10.65, 13.47], [0.46, 6.68, 12.58], [0.88, 0.56, 9.79], [8.56, 0.09, 0.72], [4.02, 5.22, 7.96], [12.7, 0.5, 13.66], [3.09, 8.29, 10.19], [8.09, 10.73, 11.77], [2.92, 13.62, 6.38], [4.47, 10.81, 8.64], [9.67, 14.07, 11.88], [9.45, 0.24, 8.07], [11.88, 2.09, 10.07], [11.63, 5.26, 11.2], [6.35, 7.47, 11.45], [3.55, 1.17, 0.09], [0.39, 3.35, 11.62], [11.98, 13.02, 9.57], [7.28, 8.54, 0.33], [6.39, 11.68, 2.18], [3.62, 4.92, 11.4], [9.37, 7.9, 10.1], [11.65, 7.7, 4.1], [3.22, 13.36, 12.07]], "Te": [[1.01, 2.51, 7.03], [7.52, 2.49, 5.92], [10.0, 3.3, 13.68], [3.97, 8.5, 2.44], [5.35, 0.06, 3.58], [4.77, 1.94, 8.51], [12.48, 9.86, 7.61], [13.39, 8.39, 10.26], [9.67, 6.11, 6.26], [7.87, 12.85, 5.43], [11.43, 11.98, 5.97], [9.41, 6.43, 1.53], [14.39, 13.15, 4.23], [8.14, 3.89, 9.75], [6.41, 2.02, 12.42], [0.59, 12.05, 0.49], [9.69, 14.32, 3.89], [2.74, 4.43, 0.84], [0.63, 8.29, 1.44], [10.36, 10.93, 2.1], [1.63, 4.53, 5.28], [0.39, 10.4, 4.23], [6.18, 14.1, 8.64], [0.65, 11.29, 10.18], [3.0, 12.66, 1.88], [6.72, 3.56, 1.78], [12.56, 7.86, 0.5], [12.08, 10.03, 12.1]]}}, "density": {"method": "The volume that VASP's r²SCAN+rVV10 gave after the learned potential's quench.", "known_error": "It was about 4% under the measured density in 32 chalcogenide glasses and films.", "g_per_cm3": 4.07}, "thermal_conductivity": {"method": "Calculated by the harmonic theory of Allen and Feldman, in r²SCAN+rVV10 without spin, by our plane-wave PAW DFT code. That relaxed the cell's atoms again at its volume, to 0.003 eV/Å, and found its force constants by perturbation theory, at 300 eV and Γ. They were interpolated to 4×4×4 wavevectors, with the long-ranged forces of the Born charges. A mode's diffusivity sums its couplings to the others by the heat flux, and we gave that sum's delta function a Gaussian's standard deviation of 0.46 meV, which is four spacings of the lower half of the modes. The modes have Bose–Einstein statistics, and the structure is frozen at every temperature. Anharmonicity, the long free paths of sound waves, any electrons' heat and a film's interfaces are left out.", "known_error": "It usually reads low, and it failed its check on changes. For about 35 chalcogenide glasses and films at room temperature, it gave a median of about 0.75 of the measured value, and 0.6 to 1.15 for eight in ten. Most bulk selenides read about 0.7, as did Ge₂Sb₂Te₅, the best-measured film, while one laboratory's films and two Te-rich glasses mostly read high. It followed the changes among bulk Ge–Ga–Se glasses, but among like tellurides it did worse than assuming none. Other temperatures are unchecked, and many such glasses soften or crystallise below 600 K.", "at_300_k_w_per_m_k": 0.155, "along_x_y_and_z_at_300_k_w_per_m_k": [0.153, 0.165, 0.147], "by_temperature_w_per_m_k": {"100 K": 0.136, "150 K": 0.146, "200 K": 0.151, "250 K": 0.153, "300 K": 0.155, "400 K": 0.157, "500 K": 0.157, "600 K": 0.158}}, "dielectric_response": {"method": "Perturbation theory in r²SCAN+rVV10 by our DFT code, on one shifted k-point, with the ions' part from the harmonic modes at Γ. One soft mode can dominate that part in a cell.", "known_error": "These weren't checked against measurements, and defect levels in a quenched cell's gap can inflate them. In 99 chalcogenide cells the electronic constant was a median 6% above that of a method in VASP, and the static one 9%.", "electronic_dielectric_constant": 8.49, "static_dielectric_constant": 12.3, "mean_born_charges_e": {"As": 0.7, "Ge": 2.39, "S": -1.69, "Te": -0.65}}, "run_times": ["r²SCAN+rVV10 relaxation, perturbation theory with a field and Allen–Feldman sums in our DFT code (101 atoms): 1,010 s on 16 vCPUs (AMD EPYC)."]}